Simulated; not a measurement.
{"formula": "BNH2F2", "space_group": "Cmc2_1", "property": "electric field gradients and quadrupole couplings", "method": {"name": "r²SCAN+rVV10", "program": "dft", "known_error": "In our tests on 74 crystals, 83 quadrupole couplings of various elements lay typically 10% from the measured ones, and within 25% four times in five, though small ones can be far off."}, "notes": ["The gradients are for atoms at rest. Vzz is the tensor's principal value of largest size. A coupling is the size of eQVzz/h, for the isotope's tabulated quadrupole moment Q (Stone, IAEA, INDC(NDS)-0833, 2021).", "Our tests had no ²H, and no ¹⁴N in a molecule. Where water or a CH₃, NH₃ or NH₄ group turns, a measured coupling is an average, and can be far smaller.", "The remaining notes are on the crystal's structure and ground state.", "The gap in r²SCAN+rVV10 is typically 20 to 30% too narrow, by our tests."], "caution": "Some of these results are doubtful; see the notes after them.", "values": {"sites": {"B": {"Vzz_1e21_V_per_m2": -0.46, "asymmetry": 0.72, "Vzz_axis": "at 86° to its shortest bond (to F)", "isotope": "11B", "quadrupole_coupling_size_MHz": 0.448, "highest_NQR_line_MHz": 0.242}, "N": {"Vzz_1e21_V_per_m2": 2.22, "asymmetry": 0.93, "isotope": "14N", "quadrupole_coupling_size_MHz": 1.1, "highest_NQR_line_MHz": 1.08}, "H": {"Vzz_1e21_V_per_m2": 3.2, "asymmetry": 0.01, "isotope": "2H", "quadrupole_coupling_size_MHz": 0.221, "highest_NQR_line_MHz": 0.166}, "F": {"Vzz_1e21_V_per_m2": 14.7, "asymmetry": 0.07}}}, "structure": {"cell": {"a": 8.118, "b": 4.906, "c": 4.554}, "sites": [["B", "4a", 0, 0.1516, 0], ["N", "4a", 0, 0.1336, 0.3471], ["H", "8b", 0.1004, 0.2414, 0.4176], ["F", "8b", 0.1407, 0.2933, 0.9116]], "relaxed_in": "r²SCAN+rVV10", "starting_structure": "a calculated one from the Alexandria database"}, "ground_state": {"method": "r²SCAN+rVV10", "program": "dft", "energy_above_hull_meV_per_atom": 17, "magnetic_order": "none"}, "notes_on_the_results": {"notes": ["By Löwdin's projections, B's p orbital along the axis of Vzz holds 0.64 electrons, and the two across it 0.52 each on average. These counts move charge from anions to cations, so they compare only between sites with like neighbours, and to about 0.03 electron. In our tests an imbalance of under 0.2 electron followed the gradient poorly.", "Where the asymmetry is near 1, Vzz's sign and axis say little."]}, "run_times": {"this_property": ["r²SCAN+rVV10 single point with electric field gradients (12 atoms, 448 k-points): 16 s on 4 vCPUs (Intel Xeon).", "r²SCAN+rVV10 single point (12 atoms, 448 k-points): 16 s on 4 vCPUs (Intel Xeon).", "Together these used 2.1 vCPU-minutes."]}}